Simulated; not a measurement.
{"property": "adsorption energy", "adsorbate": "C2F4", "adsorbate_name": "tetrafluoroethylene", "adsorbate_formula": "C2F4", "surface": "bare Cu(111)", "series": ["Adsorption of the fluorocarbons on bare Cu(111), changing the carbon frame", "Adsorption of C2F4 on the metals, nitrides and oxides that meet in selective deposition, changing the surface"], "definition": "The energy of the slab with one adsorbate, less those of the relaxed clean slab and the free adsorbate, so that a negative one means binding. It has no zero-point, thermal or spin–orbit term.", "method": "Plane-wave PAW DFT, with a dipole correction and Gaussian smearing of 0.2 eV, extrapolated to none. r²SCAN+rVV10 relaxed the slabs at a cutoff of 570 eV with a shifted 2×2 mesh, and their energies are single points with a shifted 4×4 mesh. rev-vdW-DF2 and vdW-DF2 each relaxed the lowest structure and its references again, with no search of its own (so a looser form may be lower in it) and with the slab scaled to its own lattice, at 510 eV (570 for vdW-DF2). The free adsorbate is in a box, at Γ with 0.01 eV of smearing. The DFT code's cutoffs are the middle of a smooth edge, and its single points have its search for lower electronic states. The slab's runs have no spin.", "slab": "The slab was cut from the bulk crystal, with 4 atomic layers. The lowest 2 are held at the bulk's places. Its cell has 64 Cu, and one adsorbate on one side, which is 1.14 per nm².", "search": "The learned potential PET-MAD with D3 and another learned potential proposed poses from 208 starts and 48 further moves. DFT took a few steps in 9 trials, and went on to relax 4. The search was for the whole molecule, and didn't look for its reactions, whose products may lie much lower. Starts were put in contact, so a barrier may lie between the gas and a structure here.", "known_errors": "Against 16 measured energies of NH₃ and small organic molecules on Cu, Ag, Au and Pt, r²SCAN+rVV10 failed our check. It missed them by 0.22 eV on average (31% of their mean), always binding too strongly, and changes between like cases by 0.22 eV (42%). The other methods' errors in the energies were 11% in rev-vdW-DF2, 34% in vdW-DF2 and 55% in RPBE (4 cases). None of those adsorbates had F. Against the RPA on its own structures, on Cu, Ru, Mo and TiN, r²SCAN+rVV10 bound molecules more strongly by 0.42 eV on average (44%, in 38 cases), and atoms and radicals by 0.45 eV (12%, in 17). rev-vdW-DF2 did so by 21% and 13%. In 70 random cases, two searches that were at least as thorough as this one differed by over 0.05 eV in five (by up to 1.2 eV, or about 50%), and in a sixth only one of them found a minimum with the molecule whole. So a lower structure is missed in a few per cent or more. In 25 cases, 1.3 to 2 times the area moved the energy by 0.02 eV on average (1%), and 0.19 at most. On ten metallic faces two more held layers moved CO's and O's energies by 0.06 eV on average (2%), and by 0.13 at most.", "adsorption_energy_eV": {"r²SCAN+rVV10": -0.61, "rev-vdW-DF2": -0.26, "vdW-DF2": -0.01}, "agreement": "The 3 functionals agree on the sign. They span 0.60 eV, or 98% of r²SCAN+rVV10's value.", "in_r²SCAN+rVV10": {"geometry": {"about": "A bond here is a distance within 0.4 Å of the sum of two covalent radii, or 0.3 Å with H.", "binding": "2 of its C are each bonded to 1 Cu of the surface.", "bonds_to_the_surface": {"adsorbate C (which had bonds to 1 C and 2 F) to surface Cu": {"ang": [1.98, 1.98], "bond_index_ICOBI": [0.42, 0.42]}}, "height_of_its_lowest_C_over_the_outermost_Cu_ang": 1.94, "its_most_changed_bonds_free_and_adsorbed_ang": {"C–C": [[1.323, 1.527]], "C–F": [[1.316, 1.42], [1.316, 1.419], [1.316, 1.354], [1.316, 1.353]]}, "largest_move_in_the_slab_but_for_H_ang": {"Cu": 0.12}, "shortest_distance_to_its_periodic_images_ang": 6.7}, "parts_of_the_energy_eV": {"straining_the_slab": 0.1, "straining_the_adsorbate": 4.11, "joining_the_two_in_those_shapes": -4.82}, "rVV10's_term_within_the_whole_eV": -0.38, "bader_charges_e": {"net_on_the_adsorbate's_atoms": -0.78, "at_its_closest_bonds_before_and_after": {"adsorbate C (which had bonds to 1 C and 2 F)": [1.32, 0.94], "surface Cu": [-0.03, 0.11]}}, "dipole_of_the_free_adsorbate_debye": 0.0, "work_function_clean_and_covered_eV": [4.93, 5.61], "d_band_centre_of_the_clean_site_from_the_fermi_level_eV": {"Cu": -2.61}, "vibrations": {"about": "Harmonic and unscaled. The slab is fixed but for atoms bonded to the adsorbate (unless 6.5 or more times as heavy as their partner), so some modes are partly the slab's. The zero-point change is with all of it fixed. The adsorbed list has only modes with over 12% of their kinetic energy on the adsorbate. Modes against the surface are rough, and those under 100 cm⁻¹ aren't listed.", "free_per_cm": [1897, 1325, 1320, 1185, 795, 556, 555, 510, 412, 398, 206, 202], "adsorbed_per_cm": [1152, 1028, 939, 886, 836, 787, 565, 515, 445, 304, 273, 260, 250, 206, 195, 181, 134, 131, 117, 112], "change_of_zero_point_energy_on_adsorption_eV": -0.04}, "other_relaxed_structures": [{"binding": "No atom of it is within bonding distance of the surface, and it has no ordinary hydrogen bond.", "energy_from_the_same_zero_eV": -0.42}], "structure": {"about": "In Å, from the slab's nearest atom, with z along the outward normal.", "cell_ang": [[10.07, 0.0, 0.0], [-5.035, 8.721, 0.0], [0.0, 0.0, 27.0]], "adsorbate": ["F 1.82 -1.71 2.10", "C 2.02 -0.32 1.85", "F 2.78 0.10 2.90", "C 0.62 0.29 1.86", "F 0.83 1.68 2.10", "F -0.13 -0.13 2.90"], "nearest_atoms_of_the_slab": ["Cu 0.00 0.00 0.00", "Cu 2.66 -0.02 0.00", "Cu 1.32 -2.23 -0.09", "Cu 1.34 2.21 -0.09", "Cu -1.22 2.18 -0.12", "Cu 3.88 -2.21 -0.12", "Cu 2.59 -4.38 -0.12", "Cu 0.07 4.36 -0.11", "Cu -1.21 -2.20 -0.10", "Cu 3.86 2.18 -0.10", "Cu -2.47 -0.01 -0.10", "Cu 5.13 -0.01 -0.10", "Cu 0.06 -4.38 -0.10", "Cu 2.59 4.36 -0.10"]}}, "as_the_other_functionals_relaxed_it": {"rev-vdW-DF2": {"lattice_longer_by_percent": 1.3, "bond_from_its_C_to_Cu_ang": 2.0}, "vdW-DF2": {"lattice_longer_by_percent": 5.4, "bond_from_its_C_to_Cu_ang": 2.04}}, "orbital_levels_from_the_vacuum_eV": {"about": "An empty level within 1.2 eV of the vacuum is left out.", "r²SCAN+rVV10": {"free_adsorbate": {"highest_filled": -6.4}}}, "runs_below": "They are those on the slab with its adsorbate, and any that ran out of memory. The references' had like inputs, and are left out with their warnings. The first steps were stopped after six on purpose, which the DFT code can call a failure.", "run_times": ["relaxations with a learned potential, and not DFT (70 atoms): 14 s on one shared H100.", "search for poses with the learned potential PET-MAD-S 1.6.0 and D3 (70 atoms): 701 s on 16 vCPUs (Intel Xeon).", "r²SCAN+rVV10 first steps from several poses in the DFT code, 3 runs (70 atoms): 224 to 1,641 s each on 8 vCPUs (AMD EPYC, Intel Xeon).", "r²SCAN+rVV10 relaxation, 4 runs (70 atoms): 118 to 335 s each on 8 vCPUs (AMD EPYC).", "r²SCAN+rVV10 forces at displaced structures, for vibrations, in the DFT code (70 atoms): 4,050 s on 8 vCPUs (AMD EPYC).", "r²SCAN+rVV10 single point, 2 runs (70 atoms): 267 to 604 s each on 16 vCPUs (AMD EPYC).", "rev-vdW-DF2 relaxation (70 atoms): 246 s on 8 vCPUs (AMD EPYC).", "rev-vdW-DF2 single point (70 atoms): 70 s on 16 vCPUs (AMD EPYC).", "vdW-DF2 relaxation (70 atoms): 220 s on 8 vCPUs (AMD EPYC).", "vdW-DF2 single point (70 atoms): 81 s on 16 vCPUs (AMD EPYC)."]}